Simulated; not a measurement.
{"formula": "HfAg4Zn5", "space_group": "P4/mmm", "property": "plasma frequency and Fermi velocity", "method": {"name": "r²SCAN", "program": "The DFT code and BoltzTraP2 26.3.1", "known_error": "In our tests on 28 metals, its plasma frequencies missed the measured ones by 13% in the median and were mostly too high, most of all in the magnets Fe and FeSn, at 1.7 and 2.6 times the measured."}, "notes": ["BoltzTraP2 interpolated the bands from 867 irreducible k-points. The sums over the Fermi surface are at 300 K, without spin–orbit coupling. The plasma frequency is Drude's, unscreened. All electrons are taken to have one mean free path λ, which isn't calculated. Correlations that make electrons heavier are left out."], "structure": {"cell": {"a": 3.044, "c": 17.209}, "sites": [["Hf", "1a", 0, 0, 0], ["Ag", "2g", 0, 0, 0.2077], ["Ag", "2g", 0, 0, 0.4029], ["Zn", "1d", 0.5, 0.5, 0.5], ["Zn", "2h", 0.5, 0.5, 0.1108], ["Zn", "2h", 0.5, 0.5, 0.3049]], "relaxed_in": "r²SCAN", "starting_structure": "a calculated one from the Alexandria database"}, "values": {"plasma_frequency_eV": 6.37, "rms_fermi_velocity_1e5_m_per_s": 8.59, "resistivity_times_mean_free_path_1e-16_ohm_m2": 11.1, "lowest_plasma_frequency_eV": 5.41, "highest_plasma_frequency_eV": 6.81, "resistivity_times_mean_free_path_along_best_axis_1e-16_ohm_m2": 9.57, "resistivity_times_mean_free_path_along_worst_axis_1e-16_ohm_m2": 16.4}, "ground_state": {"method": "r²SCAN", "program": "dft", "energy_above_hull_meV_per_atom": 46, "magnetic_order": "none"}, "notes_on_the_results": {"notes": ["The plasma frequency is 6.81 eV in the ab plane and 5.41 along c, with a root mean square of 6.37. On their own k-mesh, these sums have 0.34 states per eV and atom at the Fermi level.", "The resistivity times λ is 9.57 × 10⁻¹⁶ Ω m² in the ab plane and 16.4 along c, with a harmonic mean of 11.1."]}, "run_times": {"this_property": ["r²SCAN single point with band energies (10 atoms, 324 k-points, bands at 63 k-points): 21 s on 4 vCPUs (AMD EPYC).", "r²SCAN single point with band energies, 7 runs (10 atoms, 324 k-points): from 12 s (bands at 144 k-points) to 19 s (bands at 320 k-points) on 16 vCPUs (AMD EPYC), summing to 1.9 min.", "BoltzTraP2, band interpolation and Boltzmann transport, 4 runs (10 atoms): from 11 s (7 bands, 63 irreducible k-points) to 19 s (7 bands, 867 irreducible k-points) on 4 vCPUs (AMD EPYC), summing to 56 s.", "Together these used 36 vCPU-minutes."]}}